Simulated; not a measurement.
{"formula": "WCo3", "space_group": "Pmmn", "property": "phonon spectrum", "method": {"name": "harmonic phonons by finite displacements in r²SCAN", "program": "The DFT code for the forces and phonopy 4.13 for the interpolation, with our own scripts for the force constants and sums", "known_error": "In our tests on crystals that r²SCAN makes magnetic metals, the highest optical frequency at Γ, without any longitudinal shift, was typically 4% from the measured one and at worst 19% (12 crystals), but it gave a stable ferromagnet (hcp Co) a large imaginary mode in two programs."}, "notes": ["The force constants are from frozen waves at 9 distinct wavevectors, on a superlattice that is at least 12 Å across.", "The electrons are smeared by 0.15 eV, which weakens any anomaly that comes from the Fermi surface.", "The sums over the modes are given whether or not the crystal survives to each temperature, and leave out anharmonicity, thermal expansion, the electrons' part and the spins' part.", "The k-points can move a metal's low modes far: in our tests a denser mesh raised one by half in one metal, and made a large imaginary one real in another.", "An instability that the Fermi surface causes between the calculated wavevectors could be missed, as could a weak one to a uniform strain.", "The Debye temperature is that of a Debye spectrum with the same mean frequency, and can lie far from the usual one, which rests on the sound waves.", "The dispersion's lines are in the reciprocal axes of the conventional cell, and run from Γ up to the wave that doubles the primitive cell. A point with * is interpolated, which is least sure for the lowest branches, and can make a real mode imaginary.", "Wavevectors q are in the reciprocal axes of the conventional cell.", "The values leave out spin–orbit coupling.", "The remaining notes are on the crystal's structure and ground state.", "r²SCAN puts the magnetic metals Cr, Fe and Co too low in energy beside many of their compounds, so one that has been made can seem unstable, most of all where that element is among its competing phases.", "r²SCAN can give a metal moments that are too large, or that the real one lacks, and can choose the wrong order."], "values": {"has_imaginary_modes": false, "highest_frequency_cm-1": 311, "optical_frequencies_at_gamma_cm-1": [112, 118, 124, 179, 188, 188, 191, 197, 201, 203, 209, 224, 236, 249, 251, 265, 267, 272, 274, 278, 280], "frequencies_at_zone_boundary_cm-1": {"q = (0, 1/2, 0)": [88, 88, 92, 92, 138, 138, 177, 177, 184, 184, 217, 217, 231, 231, 233, 233, 236, 236, 243, 243, 271, 271, 280, 280], "q = (0, 0, 1/2)": [91, 93, 93, 99, 114, 134, 155, 157, 181, 192, 205, 208, 210, 214, 228, 246, 252, 254, 254, 262, 263, 265, 274, 276], "q = (1/2, 0, 0)": [91, 91, 92, 92, 130, 130, 174, 174, 175, 175, 187, 187, 219, 219, 227, 227, 231, 231, 271, 271, 285, 285, 288, 288], "q = (0, 1/2, 1/2)": [103, 103, 116, 116, 135, 135, 166, 166, 186, 186, 218, 218, 226, 226, 233, 233, 236, 236, 257, 257, 266, 266, 275, 275], "q = (1/2, 1/2, 0)": [110, 110, 124, 124, 146, 146, 171, 171, 171, 171, 190, 190, 215, 215, 234, 234, 241, 241, 261, 261, 284, 284, 288, 288], "q = (1/2, 0, 1/2)": [114, 114, 127, 127, 137, 137, 170, 170, 179, 179, 190, 190, 197, 197, 203, 203, 236, 236, 273, 273, 286, 286, 293, 293], "q = (1/2, 1/2, 1/2)": [128, 128, 136, 136, 141, 141, 173, 173, 186, 186, 195, 195, 209, 209, 216, 216, 251, 251, 252, 252, 262, 262, 311, 311]}, "dispersion_cm-1": {"(ζ, 0, 0)": {"ζ = 0": [0, 0, 0, 112, 118, 124, 179, 188, 188, 191, 197, 201, 203, 209, 224, 236, 249, 251, 265, 267, 272, 274, 278, 280], "ζ = 1/8*": [27, 28, 56, 112, 117, 124, 178, 179, 188, 189, 191, 201, 208, 211, 227, 235, 244, 250, 260, 269, 269, 279, 282, 286], "ζ = 1/4*": [52, 53, 102, 110, 114, 124, 167, 177, 183, 187, 189, 197, 208, 216, 217, 234, 242, 251, 254, 273, 274, 282, 284, 293], "ζ = 3/8*": [74, 74, 104, 105, 126, 128, 166, 172, 184, 185, 185, 193, 204, 219, 224, 224, 237, 242, 264, 274, 278, 286, 287, 292], "ζ = 1/2": [91, 91, 92, 92, 130, 130, 174, 174, 175, 175, 187, 187, 219, 219, 227, 227, 231, 231, 271, 271, 285, 285, 288, 288]}, "(0, ζ, 0)": {"ζ = 0": [0, 0, 0, 112, 118, 124, 179, 188, 188, 191, 197, 201, 203, 209, 224, 236, 249, 251, 265, 267, 272, 274, 278, 280], "ζ = 1/8*": [24, 24, 44, 116, 118, 122, 181, 187, 188, 190, 192, 201, 207, 213, 226, 237, 248, 250, 264, 265, 271, 272, 279, 280], "ζ = 1/4*": [48, 48, 84, 116, 118, 126, 182, 184, 186, 188, 194, 203, 215, 220, 230, 238, 246, 246, 256, 263, 267, 272, 279, 280], "ζ = 3/8*": [69, 71, 103, 104, 124, 137, 178, 180, 184, 185, 207, 210, 224, 229, 233, 237, 238, 240, 246, 253, 269, 272, 279, 280], "ζ = 1/2": [88, 88, 92, 92, 138, 138, 177, 177, 184, 184, 217, 217, 231, 231, 233, 233, 236, 236, 243, 243, 271, 271, 280, 280]}, "(0, 0, ζ)": {"ζ = 0": [0, 0, 0, 112, 118, 124, 179, 188, 188, 191, 197, 201, 203, 209, 224, 236, 249, 251, 265, 267, 272, 274, 278, 280], "ζ = 1/8*": [27, 30, 53, 111, 119, 123, 176, 183, 186, 192, 199, 202, 205, 205, 229, 231, 249, 254, 263, 265, 268, 271, 280, 284], "ζ = 1/4*": [51, 57, 97, 108, 118, 120, 169, 172, 184, 197, 199, 203, 203, 212, 222, 238, 250, 257, 258, 260, 264, 269, 280, 286], "ζ = 3/8*": [74, 79, 104, 108, 116, 126, 160, 161, 182, 194, 204, 206, 207, 213, 223, 244, 252, 252, 255, 261, 263, 266, 276, 281], "ζ = 1/2": [91, 93, 93, 99, 114, 134, 155, 157, 181, 192, 205, 208, 210, 214, 228, 246, 252, 254, 254, 262, 263, 265, 274, 276]}}, "density_of_states": {"bin_width_cm-1": 20, "percent_of_modes": [0, 0, 1, 1, 3, 10, 9, 1, 9, 13, 12, 10, 9, 13, 8, 1]}, "mean_frequency_cm-1": 200, "mean_frequency_by_element_cm-1": {"W": 133, "Co": 222}, "debye_temperature_of_the_mean_frequency_K": 383, "widest_gap_cm-1": 9, "branch_groups": [{"branches": 6, "range_cm-1": [0, 146], "kinetic_energy_percent": {"W": 80, "Co": 20}}, {"branches": 18, "range_cm-1": [155, 311], "kinetic_energy_percent": {"Co": 93}}], "zero_point_energy_meV_per_atom": 37.1, "vibrational_free_energy_meV_per_atom": {"50 K": 37, "100 K": 35, "200 K": 20, "298 K": -4, "600 K": -122, "1000 K": -337}, "vibrational_entropy_J_per_K_mol_atoms": {"50 K": 1.6, "100 K": 7.5, "200 K": 19.6, "298 K": 28.4, "600 K": 45.1, "1000 K": 57.6}, "isochoric_heat_capacity_J_per_K_mol_atoms": {"50 K": 4.3, "100 K": 13.3, "200 K": 20.9, "298 K": 23.0, "600 K": 24.4, "1000 K": 24.8}, "isochoric_specific_heat_at_298_K_J_per_g_K": 0.255, "mean_on_site_force_constant_N_per_m": {"W": 213, "Co": 179}, "rms_displacement_along_one_axis_at_298_K_Å": {"W": 0.056, "Co": 0.061}, "rms_displacement_along_one_axis_at_0_K_Å": {"W": 0.028, "Co": 0.037}, "rms_displacement_by_axis_at_298_K_Å": {"W": {"a": 0.056, "b": 0.056, "c": 0.057}, "Co": {"a": 0.061, "b": 0.061, "c": 0.06}}}, "structure": {"origin_choice": 2, "cell": {"a": 4.128, "b": 5.124, "c": 4.39}, "sites": [["W", "2a", 0.25, 0.25, 0.1619], ["Co", "2b", 0.25, 0.75, 0.1828], ["Co", "4e", 0.25, -0.0024, 0.6645]], "relaxed_in": "r²SCAN", "starting_structure": "a calculated one from the Alexandria database"}, "ground_state": {"method": "r²SCAN", "program": "dft", "energy_above_hull_meV_per_atom": 105, "magnetic_order": "antiferromagnetic"}, "notes_on_the_results": {"notes": ["The zone's boundary is listed only where a wave doubles the cell. The softest mode there has 64% of its kinetic energy on W and 36% on Co, and moves the atoms mostly along a. W moves furthest.", "The forces are those of its calculated antiferromagnetic order at 0 K.", "The remaining notes are on the crystal's structure and ground state.", "Another structure of this formula, a measured one (COD 1524836) in space group P6_3/mmc, lies 17 meV per atom below the crystal."]}, "run_times": {"this_property": ["r²SCAN single point, 47 runs (spin-polarised): from 44 s (16 atoms, 512 k-points) to 25 min (64 atoms, 128 k-points) on 16 vCPUs, summing to 5.2 h.", "phonopy, phonon spectrum and thermal properties from given force constants (8 atoms): 2 s on 4 vCPUs (Intel Xeon).", "phonopy, phonon density of states from given force constants (8 atoms): 2 s on 4 vCPUs (Intel Xeon).", "phonopy, phonon dispersion from given force constants (8 atoms): 2 s on 4 vCPUs (Intel Xeon).", "Together these used 83 vCPU-hours."]}}